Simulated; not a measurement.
{"material": "amorphous SiO₂/largely crystalline HfO₂ with an oxide layer of Al", "family": "dipole layers between amorphous silica and largely crystalline hafnia", "design": {"dopant": "Al", "codopant": null, "share": 50}, "added_cations_1e14_per_cm2": {"Al": 7.26}, "method": "Learned potentials made this structure. NEP89 quenched the two films, and PET-MAD relaxed them, and then, with every mass set to 25 u, melted the middle of the stack at 5000 K, held it at 3200 K for 4.5 ps, cooled it to 1400 K in 9 ps and then to 100 K, and relaxed it. r²SCAN at 500 eV (PAW, Γ point, dipole correction) then relaxed it for up to 12 steps, towards 0.12 eV/Å. Atoms tagged 0 stayed where the potentials put them, and those tagged 2 moved as one body. The undoped stacks' and crystalline oxides' values were calculated beforehand in the DFT code, with the same PAW files. A threshold shift is the vacuum step of a blank, which is the same stack with a layer of HfO₂, less this stack's.", "check_against_measurements": "This method missed its check: for six elements, differences between mean shifts were 0.32 V off, where 0.25 was allowed and predicting no change gives 0.44. That supports a large change's direction, and not its size. The other quantities are unchecked. Measured with Al alone, in other stacks: +40 mV for each 10¹⁴/cm² (Suarez-Segovia et al., IEEE Electron Device Letters), and +0.12 V for 0.56 nm of its oxide (Zheng et al., IEEE Transactions on Electron Devices, 2022).", "limits": "There is no silicon channel, gate metal or fixed charge, and the layer was put at the interface by hand. The potentials have no explicit long-range electrostatics. PET-MAD's energies favour large dipoles more than r²SCAN's do, so it probably exaggerates differences between layers. The slab's free faces can set its gap. The melt's height is fixed by an assumed volume for each oxide, which the added thickness mostly repeats.", "note": "This is one small glass. Its step scatters from glass to glass by 0.6 to 1.2 V, depending on the layer, so only the mean of many is a prediction. A state's shares are as the DFT code divides it among the atoms, and another division would give other shares.", "zero_of_the_shifts": "The blank only adds HfO₂ to HfO₂, which should shift nothing, yet its vacuum step lies 0.26 ± 0.05 V from that of the stack with no layer, for an unknown cause. So the zero of these shifts is unsure by about that much, and those from the blank were mostly more negative than the measured ones.", "threshold_shift_of_all_cells_V": {"mean": 0.183, "standard_error": 0.08, "cells": 128, "mean_from_the_stack_with_no_layer": 0.448}, "r2SCAN": {"vacuum_step_hafnia_less_silica_eV": -0.727, "slab_gap_eV": 4.199, "highest_filled_state_shares": {"O": 0.95, "Si": 0.0, "Hf": 0.05, "Al": 0.0}, "lowest_empty_state_shares": {"O": 0.41, "Si": 0.0, "Hf": 0.56, "Al": 0.03}, "threshold_shift_V": -1.134, "largest_force_left_eV_per_angstrom": 0.174, "dopants": {"Al": {"effective_coordination_number": 3.9, "oxygen_bond_angstrom": 1.771, "share_of_its_oxygens_on_Si": 0.48, "share_of_its_oxygens_on_Hf": 0.6}}, "Si_O_Si_bridges": 38, "oxygens_on_one_Si": 20, "O_O_bonds": 0}, "structure_from_the_learned_potentials": {"cell_angstrom": [10.5, 10.5, 28.0], "elements": "O O O O Si O Si O O O O O Si O O Si Si Si O Si Si O O O Si O Si O O Si O O O Si O O O O O Si Si O O Si O O O O O Si Si O O O O O O Si Si O Si O O O Si Si O O Si O O Si O Hf Hf O O O O O O O O O O O O Hf O O Hf Hf O O O Hf Hf O O Hf O Hf Hf O Hf Hf Hf Hf O O Hf O Hf O O O O O O O O O O Hf O O O O Hf Hf Hf Hf O O O O Hf O Hf O O Hf O O O O Al Al O O O Al O O Al O Al O O Al O Al Al O", "tags": "01001111001000010100011011110001001000001110110010001011111100011010110121211222221112211222122211121112112111222212111121112122211212222221211111111111111111111111", "positions_angstrom": [[7.958, 3.794, 7.436], [5.842, 8.34, 9.84], [5.118, 6.359, 5.136], [9.864, 5.05, 5.885], [2.957, 9.627, 9.326], [0.921, 2.842, 9.725], [3.284, 4.888, 10.584], [6.78, 0.513, 12.73], [9.252, 0.925, 7.587], [0.346, 1.408, 5.454], [4.011, 4.24, 11.865], [6.62, 9.999, 7.45], [1.799, 3.466, 8.398], [5.679, 4.941, 7.224], [5.818, 0.955, 5.277], [1.925, 8.19, 14.191], [1.825, 1.175, 6.132], [5.972, 1.137, 13.99], [1.164, 7.209, 6.342], [4.845, 2.131, 5.827], [5.746, 4.946, 5.592], [6.512, 3.652, 9.511], [7.618, 2.545, 11.623], [1.703, 10.051, 6.137], [1.138, 1.225, 10.149], [3.569, 8.062, 14.451], [8.363, 6.304, 11.7], [9.187, 4.008, 10.167], [5.318, 7.782, 7.465], [0.31, 5.913, 6.916], [3.46, 8.271, 5.791], [1.64, 5.186, 10.946], [8.858, 8.914, 8.616], [5.643, 9.071, 8.399], [3.271, 8.727, 10.636], [2.117, 8.838, 8.216], [7.311, 4.863, 5.127], [4.976, 3.59, 5.075], [1.847, 2.175, 7.42], [2.095, 8.552, 6.617], [9.514, 7.539, 9.226], [1.332, 7.556, 15.565], [7.964, 0.403, 10.18], [9.296, 1.217, 5.958], [0.151, 3.308, 12.766], [3.139, 3.952, 9.223], [4.357, 10.012, 8.716], [9.771, 6.56, 7.942], [8.38, 6.931, 10.21], [6.4, 3.652, 7.908], [5.002, 7.804, 5.865], [8.697, 2.614, 5.381], [0.332, 7.692, 10.15], [8.28, 0.032, 5.408], [10.413, 0.296, 9.759], [3.956, 5.64, 17.561], [4.006, 6.298, 10.237], [9.032, 0.015, 8.971], [8.015, 0.987, 11.753], [1.619, 7.291, 12.906], [6.719, 10.214, 5.812], [3.318, 1.574, 5.554], [5.481, 2.404, 7.337], [1.585, 1.205, 11.66], [0.806, 0.433, 17.982], [8.514, 4.124, 5.939], [2.405, 0.618, 9.425], [6.064, 8.851, 5.188], [7.668, 3.811, 10.651], [9.922, 5.764, 12.033], [1.253, 4.799, 7.649], [4.604, 7.743, 10.762], [6.224, 2.419, 21.101], [8.914, 9.569, 18.812], [7.689, 2.416, 22.494], [0.993, 5.726, 17.808], [7.386, 4.673, 18.953], [0.971, 5.919, 21.104], [0.972, 9.423, 21.101], [0.974, 2.422, 21.111], [8.947, 9.432, 20.903], [3.735, 7.673, 22.86], [5.658, 2.805, 13.969], [6.162, 8.198, 15.019], [8.538, 3.006, 16.989], [6.541, 4.164, 22.923], [3.698, 9.433, 20.904], [0.775, 0.976, 13.357], [4.864, 4.17, 19.352], [3.734, 4.171, 22.87], [5.111, 7.667, 21.394], [7.694, 5.916, 22.492], [2.25, 7.872, 18.699], [1.296, 7.672, 22.913], [8.95, 2.42, 20.912], [5.105, 0.669, 21.393], [4.404, 6.425, 15.712], [7.916, 7.266, 12.888], [10.324, 0.548, 19.31], [10.355, 0.672, 21.396], [8.432, 4.15, 14.522], [6.307, 0.707, 17.444], [3.777, 9.216, 18.511], [6.547, 7.667, 22.919], [2.61, 5.908, 19.018], [8.295, 2.972, 18.971], [7.694, 9.42, 22.49], [3.88, 2.576, 18.609], [0.753, 4.125, 15.51], [4.924, 0.736, 19.149], [2.444, 5.919, 22.49], [6.221, 9.418, 21.104], [2.442, 2.42, 22.498], [8.981, 4.171, 22.867], [10.084, 3.801, 19.196], [1.29, 0.669, 22.922], [0.495, 1.739, 17.141], [9.91, 7.871, 19.175], [7.319, 9.211, 17.492], [7.755, 0.919, 18.83], [8.981, 0.668, 22.868], [2.815, 2.998, 16.936], [6.331, 6.281, 16.757], [5.841, 5.808, 18.656], [6.538, 0.669, 22.919], [2.238, 3.868, 19.133], [3.732, 0.672, 22.866], [1.293, 4.173, 22.925], [10.359, 7.672, 21.391], [0.829, 3.652, 17.63], [0.257, 7.527, 17.228], [10.358, 4.168, 21.399], [6.963, 1.26, 15.388], [8.948, 5.922, 20.907], [8.986, 7.673, 22.86], [3.701, 5.917, 20.907], [2.443, 9.424, 22.488], [3.699, 2.424, 20.912], [5.106, 4.165, 21.398], [4.656, 10.326, 16.857], [6.222, 5.915, 21.108], [7.146, 3.305, 15.692], [5.105, 7.631, 19.291], [8.986, 7.316, 16.44], [3.549, 4.64, 14.767], [1.392, 9.7, 13.984], [10.105, 4.131, 14.182], [2.417, 3.382, 15.261], [7.29, 5.078, 11.617], [4.771, 0.158, 14.288], [10.494, 9.648, 17.334], [7.323, 7.781, 16.381], [5.656, 5.717, 14.107], [2.36, 0.25, 18.359], [0.872, 6.756, 11.496], [5.705, 2.659, 17.325], [0.116, 4.088, 11.178], [4.141, 8.101, 16.796], [9.382, 0.743, 12.567], [4.745, 4.304, 13.437], [2.075, 2.009, 14.338], [6.283, 7.275, 13.439], [4.595, 9.28, 15.367], [5.151, 7.67, 12.233]]}, "structure_after_r2SCAN": {"cell_angstrom": [10.5, 10.5, 28.0], "elements": "O O O O Si O Si O O O O O Si O O Si Si Si O Si Si O O O Si O Si O O Si O O O Si O O O O O Si Si O O Si O O O O O Si Si O O O O O O Si Si O Si O O O Si Si O O Si O O Si O Hf Hf O O O O O O O O O O O O Hf O O Hf Hf O O O Hf Hf O O Hf O Hf Hf O Hf Hf Hf Hf O O Hf O Hf O O O O O O O O O O Hf O O O O Hf Hf Hf Hf O O O O Hf O Hf O O Hf O O O O Al Al O O O Al O O Al O Al O O Al O Al Al O", "tags": "01001111001000010100011011110001001000001110110010001011111100011010110121211222221112211222122211121112112111222212111121112122211212222221211111111111111111111111", "positions_angstrom": [[7.958, 3.794, 7.436], [5.786, 8.321, 9.856], [5.118, 6.359, 5.136], [9.864, 5.05, 5.885], [2.948, 9.646, 9.322], [0.853, 2.82, 9.669], [3.13, 4.99, 10.489], [6.582, 0.69, 12.613], [9.252, 0.925, 7.587], [0.346, 1.408, 5.454], [3.808, 4.396, 11.786], [6.62, 9.999, 7.45], [1.799, 3.466, 8.398], [5.679, 4.941, 7.224], [5.818, 0.955, 5.277], [1.577, 8.361, 14.101], [1.825, 1.175, 6.132], [5.696, 1.314, 13.829], [1.164, 7.209, 6.342], [4.845, 2.131, 5.827], [5.746, 4.946, 5.592], [6.449, 3.666, 9.498], [7.687, 2.618, 11.526], [1.703, 10.051, 6.137], [1.095, 1.194, 10.151], [3.214, 8.227, 14.304], [8.194, 6.371, 11.72], [9.114, 4.193, 10.054], [5.318, 7.782, 7.465], [0.31, 5.913, 6.916], [3.46, 8.271, 5.791], [1.46, 5.211, 10.842], [8.858, 8.914, 8.616], [5.643, 9.071, 8.399], [3.245, 8.789, 10.656], [2.117, 8.838, 8.216], [7.311, 4.863, 5.127], [4.976, 3.59, 5.075], [1.847, 2.175, 7.42], [2.095, 8.552, 6.617], [9.485, 7.538, 9.217], [0.912, 7.817, 15.461], [7.868, 0.425, 10.11], [9.296, 1.217, 5.958], [-0.052, 3.323, 12.556], [3.105, 3.945, 9.219], [4.357, 10.012, 8.716], [9.771, 6.56, 7.942], [8.354, 6.984, 10.238], [6.4, 3.652, 7.908], [5.002, 7.804, 5.865], [8.697, 2.614, 5.381], [0.291, 7.687, 10.133], [8.28, 0.032, 5.408], [10.357, 0.286, 9.774], [3.363, 5.971, 17.355], [3.816, 6.376, 10.04], [8.984, 0.019, 8.962], [7.888, 1.033, 11.686], [1.338, 7.389, 12.862], [6.719, 10.214, 5.812], [3.318, 1.574, 5.554], [5.481, 2.404, 7.337], [1.514, 1.261, 11.655], [0.161, 0.812, 17.78], [8.514, 4.124, 5.939], [2.367, 0.627, 9.411], [6.064, 8.851, 5.188], [7.622, 3.896, 10.594], [9.723, 5.807, 12.214], [1.253, 4.799, 7.649], [4.501, 7.72, 10.714], [5.489, 2.769, 20.899], [8.277, 9.918, 18.6], [6.953, 2.767, 22.292], [0.348, 6.063, 17.602], [6.65, 4.889, 18.988], [0.235, 6.27, 20.902], [0.236, 9.774, 20.899], [0.238, 2.773, 20.909], [8.211, 9.783, 20.701], [3.0, 8.023, 22.658], [5.293, 2.941, 13.711], [5.725, 8.265, 14.874], [8.001, 3.695, 16.77], [5.806, 4.515, 22.721], [2.963, 9.784, 20.702], [0.558, 1.176, 13.311], [4.094, 4.532, 19.158], [2.998, 4.521, 22.669], [4.376, 8.018, 21.192], [6.958, 6.266, 22.291], [1.628, 8.202, 18.409], [0.561, 8.022, 22.711], [8.214, 2.77, 20.71], [4.37, 1.02, 21.191], [4.011, 6.678, 15.616], [7.68, 7.326, 12.877], [9.67, 0.924, 19.1], [9.62, 1.023, 21.194], [8.12, 4.201, 14.098], [5.635, 1.1, 17.207], [3.156, 9.548, 18.282], [5.811, 8.018, 22.717], [1.974, 6.195, 18.799], [7.675, 3.308, 18.722], [6.958, 9.771, 22.288], [3.175, 2.886, 18.415], [0.286, 4.477, 15.155], [4.255, 1.048, 18.94], [1.708, 6.27, 22.288], [5.485, 9.769, 20.902], [1.706, 2.771, 22.296], [8.246, 4.522, 22.665], [9.442, 4.15, 18.997], [0.554, 1.02, 22.72], [-0.182, 2.092, 16.9], [9.252, 8.221, 18.969], [6.702, 9.496, 17.327], [7.146, 1.291, 18.517], [8.245, 1.019, 22.666], [2.159, 3.382, 16.764], [5.858, 6.556, 16.74], [5.208, 6.107, 18.581], [5.803, 1.02, 22.717], [1.524, 4.2, 18.905], [2.996, 1.023, 22.665], [0.557, 4.524, 22.723], [9.623, 8.023, 21.189], [0.119, 4.03, 17.354], [-0.281, 7.896, 17.052], [9.622, 4.519, 21.197], [6.564, 1.589, 15.266], [8.213, 6.272, 20.705], [8.25, 8.024, 22.658], [2.965, 6.267, 20.705], [1.707, 9.774, 22.286], [2.963, 2.775, 20.71], [4.37, 4.516, 21.196], [4.004, 10.658, 16.604], [5.487, 6.266, 20.906], [6.737, 3.745, 15.302], [4.405, 7.962, 19.118], [8.474, 7.624, 16.222], [3.149, 4.933, 14.581], [1.148, 9.89, 13.882], [9.775, 4.467, 13.705], [1.936, 3.735, 15.077], [7.158, 5.14, 11.536], [4.533, 0.275, 14.066], [9.893, 10.001, 17.137], [6.818, 8.04, 16.308], [5.535, 5.61, 14.215], [1.724, 0.657, 18.151], [0.68, 6.732, 11.496], [5.068, 2.995, 17.128], [0.076, 3.968, 10.95], [3.734, 8.384, 16.641], [9.223, 0.715, 12.502], [4.39, 4.435, 13.387], [1.833, 2.269, 14.25], [6.067, 7.214, 13.448], [4.167, 9.501, 15.199], [4.937, 7.406, 12.192]]}, "run_times": ["melt and quench of 2 cells with the learned potential PET-MAD, 64 runs (164 atoms): 2,243 to 5,578 s each on 4 vCPUs (AMD EPYC, Intel Xeon).", "r²SCAN relaxation, 128 runs (164 atoms): 92 to 671 s each on 16 vCPUs (AMD EPYC, Intel Xeon).", "HSE06 single point, 4 runs (164 atoms): 344 to 856 s each on 16 vCPUs (AMD EPYC, Intel Xeon)."]}